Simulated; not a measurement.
{"formula": "LiBaHoTe3", "space_group": "Cmcm", "property": "refractive index and optical absorption", "method": {"name": "r²SCAN+rVV10 by independent particles, moved to HSE06's gap, without excitons, local fields, phonons or spin–orbit coupling", "program": "our DFT code", "known_error": "We have no test with 4f electrons held in the core, and in our tests on 54 other crystals with direct gaps over 1.2 eV, it missed the refractive index measured below the gap by 3% on average."}, "notes": ["If p, d or f levels of Te form a band edge, spin–orbit coupling mixes them, which can brighten a weak or forbidden transition, though not one that parity forbids, and can shrink the spread between polarisations. The 4f electrons of Ho are held in the core, so every transition from or to them is missing, and the real crystal can absorb light below these onsets.", "The onsets share the error of HSE06's gap. In our tests on six semiconductors with 4f electrons in the core, HSE06's gap was narrower than the measured one, mostly an edge of absorption, by 0.35 eV on average and by up to 0.6.", "Coordinates of k are in the reciprocal axes of the conventional cell.", "The remaining notes are on the crystal's structure and ground state.", "Ho is calculated as trivalent, with its 4f electrons held in the core, so their moment and levels are left out. Its PAW file is pslibrary's, regenerated with an added f projector that was set by agreement with VASP.", "Without spin–orbit coupling, a narrow gap in r²SCAN+rVV10 of a compound of Sb, Te, Hg or Tl can be too wide as well as too narrow.", "With spin–orbit coupling a gap in r²SCAN+rVV10 is usually too narrow, so it needn't be nearer the real one than the gap without.", "The ground state's values with spin–orbit coupling are our DFT code's without it, plus the changes that VASP finds in r²SCAN, since our DFT code can't add it with our PAW files that hold 4f electrons in the core."], "caution": "Some of these results are doubtful; see the notes after them.", "structure": {"cell": {"a": 4.506, "b": 14.829, "c": 11.366}, "sites": [["Li", "4c", 0, 0.4711, 0.25], ["Ba", "4c", 0, 0.7501, 0.25], ["Ho", "4a", 0, 0, 0], ["Te", "4c", 0, 0.0728, 0.25], ["Te", "8f", 0, 0.3637, 0.0554]], "relaxed_in": "r²SCAN+rVV10", "starting_structure": "a calculated one from the Alexandria database"}, "values": {"refractive_index_at_long_wavelengths": 2.64, "electronic_permittivity": 6.98, "refractive_index_at_589_nm": 2.99, "refractive_index_at_589_nm_by_polarisation": {"along a": 3.17, "along b": 2.88, "along c": 2.92}, "birefringence_at_long_wavelengths": 0.087, "birefringence_at_589_nm": 0.288, "abbe_number": null, "onset_of_direct_absorption_at_1_per_μm_eV": 2.17, "onset_above_band_gap_eV": 0.65, "onset_of_direct_absorption_at_10_per_μm_eV": 3.05, "direct_absorption_at_589_nm_per_μm": 0.095, "efficiency_of_an_ideal_solar_cell_0.5_μm_thick_by_direct_absorption_percent": 12.8}, "ground_state": {"method": "r²SCAN+rVV10", "program": "our DFT code", "energy_above_hull_meV_per_atom": 0, "magnetic_order_without_4f_moments": "none"}, "notes_on_the_results": {"notes": ["Every transition is moved up by 0.32 eV, which makes the least direct gap 1.73 eV, as in HSE06. The band gap in HSE06 is 1.52 eV, and without phonons nothing is absorbed between the two.", "The transition across r²SCAN+rVV10's least direct gap, at the zone-boundary point k = (0, 1, 0), is weak: its Kane energy 2|p|²/m is 0.06 eV, as a mean over polarisations (0.00 along a, 0.00 along b and 0.18 along c). The first transition at that point whose mean Kane energy is 1 eV or more lies 1.11 eV higher.", "Direct absorption that is under 1 per μm, but can still matter in a thick piece, begins at the least direct gap of 1.73 eV.", "Some polarisation reaches 1 per μm at 2.14 eV, and at 2.45 eV all of them do, a spread of 0.30 eV. By axis, it is first reached at 2.14 eV along a, 2.32 eV along b and 2.45 eV along c.", "Up to 9 eV, the mean ε₂, smoothed by 0.1 eV, has peaks of 11 at 3.8 eV and 11 at 5.3 eV.", "Light of 589 nm lies above the direct gap, so the index there is the real part of a complex one, which we haven't tested and which can change fast with the wavelength. The mean index rises by 0.2531 from 656 to 486 nm, for an Abbe number of 7.9, which doesn't count, since the crystal absorbs at or near those wavelengths.", "Sunlight (AM1.5G) offers 28.5 mA/cm² above the band gap of 1.52 eV, of which a film 500 nm thick on a mirror, with no reflection at its front, absorbs 11.6 by direct transitions. With only the radiative loss of a perfect absorber with that gap, a film's efficiency would be 12.8%.", "Spin–orbit coupling, which is left out, narrows the least direct gap by an estimated 0.14 eV, and may move the onsets by as much.", "The remaining notes are on the crystal's structure and ground state.", "The ground state's band edges weren't searched for again with spin–orbit coupling, so its gap with that may be too wide."]}, "run_times": {"this_property": ["Our DFT code, HSE06 single point (12 atoms, 48 k-points): 84 s on 16 vCPUs (AMD EPYC).", "Our DFT code, r²SCAN+rVV10 single point with independent-particle optics (12 atoms, 48 k-points, 159 bands, k·p interpolation between the k-points): 3.1 min on 4 vCPUs (Intel Xeon).", "Our DFT code, r²SCAN+rVV10 single point with independent-particle optics (12 atoms, 48 k-points, 1 k-point for the optics, 40 empty bands): 70 s on 4 vCPUs (Intel Xeon).", "Together these used 39 vCPU-minutes."]}}